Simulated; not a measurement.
{"formula": "Gd3TaO7", "space_group": "C222_1", "property": "band gap", "method": {"name": "HSE06, without phonons or spin–orbit coupling, but for the values that name the coupling", "program": "dft"}, "notes": ["That is with the moments along c, and is only an estimate, since a magnet's band edges may be other states in the two methods.", "Coordinates of k are in the reciprocal axes of the conventional cell.", "The remaining notes are on the crystal's structure and ground state.", "r²SCAN can choose the wrong magnetic order, or give one to a crystal that really has none."], "caution": "The crystal's structure or ground state is in some doubt; see the notes after the results.", "structure": {"cell": {"a": 7.589, "b": 10.627, "c": 7.524}, "sites": [["Gd", "4a", 0.0319, 0, 0], ["Gd", "8c", 0.233, 0.2678, 0.758], ["Ta", "4a", 0.5018, 0, 0], ["O", "4b", 0, 0.1288, 0.25], ["O", "4b", 0, 0.563, 0.25], ["O", "4b", 0, 0.8614, 0.25], ["O", "8c", 0.1783, 0.3727, 0.0414], ["O", "8c", 0.2027, 0.3781, 0.4759]], "relaxed_in": "r²SCAN", "starting_structure": "a calculated one from the Alexandria database"}, "values": {"band_gap_eV": 5.1, "gap_type": "indirect", "valence_top_at": "zone-boundary point k = (0, 1, 0)", "conduction_bottom_at": "Γ", "least_direct_gap_eV": 5.36, "least_direct_gap_at": "Γ", "band_gap_with_spin_orbit_eV": 5.02}, "ground_state": {"method": "r²SCAN", "program": "dft", "energy_above_hull_meV_per_atom": 0, "band_gap_eV": 3.94, "band_gap_with_spin_orbit_eV": 3.86, "magnetic_order": "antiferromagnetic", "kind_of_order_is_decided_in_this_method": false}, "notes_on_the_results": {"notes": ["The gap with spin–orbit coupling is HSE06's, less the 0.08 eV that the coupling takes from the gap in r²SCAN on this structure.", "The remaining notes are on the crystal's structure and ground state.", "The magnetic order is undecided, since the lowest states are too close to rank with confidence.", "The gap depends on the order: in r²SCAN and on the same k-points, another state, with a net moment of 7.0 μB per formula unit, has a gap that is 0.19 eV narrower."], "on_the_method": {"known_error": "In our tests on 35 oxides of early transition metals to which it gave over 4 eV, HSE06's gap was always wider than the measured one, mostly an edge of absorption, by 1.0 eV on average."}}, "run_times": {"this_property": ["HSE06 single point with band energies (22 atoms, 3×3×3 k-mesh, bands at 2 k-points, spin-polarised): 88 s on 16 vCPUs (AMD EPYC)."]}}